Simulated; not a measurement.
{"formula": "Cu2ScInO4", "space_group": "P-3m1", "property": "elastic stiffness", "method": {"name": "r²SCAN, from the stresses under strains of about 1% with the atoms relaxed, at 0 K", "program": "dft", "known_error": "In our tests of r²SCAN on semiconductors and insulators without moments, the bulk modulus was typically 6% from the measured one (167 crystals), and the shear modulus 4%, mostly too high (57)."}, "notes": ["The constants are the independent ones, in Voigt's notation, with x along a and y in the plane of a and b.", "The first three moduli are a polycrystal's, as Hill's means of Reuss's and Voigt's bounds, and they give the sound speeds and the Debye temperature. The hydrostatic bulk modulus is a single crystal's, in the limit of zero pressure. The minimum conductivity is Cahill's estimate of what vibrations alone would carry in the same solid fully disordered, at high temperature, and isn't the crystal's.", "An elastically stable crystal can still have unstable vibrations.", "The remaining notes are on the crystal's structure and ground state.", "r²SCAN binds monovalent Cu in oxides too weakly against divalent Cu and the metal, by about 0.1 eV for each Cu atom in our test against measurement. So it makes Cu₂O unstable against CuO and Cu, though the real one is stable.", "r²SCAN puts Cu's and Ag's filled d levels too high, so such a compound's gap is typically 0.8 to 1.5 eV too narrow, and can close."], "caution": "Some of these results are doubtful; see the notes after them.", "values": {"bulk_modulus_GPa": 145, "shear_modulus_GPa": 44.1, "young_modulus_GPa": 120, "poisson_ratio": 0.36, "elastically_stable": true, "elastic_constants_GPa": {"C11": 206, "C12": 77.2, "C13": 108, "C33": 373, "C44": 19.6, "C14": 0.1}, "density_g_per_cm3": 5.52, "hydrostatic_bulk_modulus_GPa": 138, "bulk_modulus_bounds_GPa": [138, 152], "shear_modulus_bounds_GPa": [34.7, 53.5], "universal_anisotropy_index": 2.8, "bulk_over_shear_modulus": 3.29, "young_moduli_along_x_y_z_GPa": [163, 163, 291], "linear_compressibilities_along_x_y_z_per_TPa": [3.22, 3.22, 0.82], "longitudinal_sound_speed_km_per_s": 6.08, "transverse_sound_speed_km_per_s": 2.83, "mean_sound_speed_km_per_s": 3.18, "debye_temperature_K": 401, "minimum_lattice_thermal_conductivity_W_per_m_K": 1.2}, "structure": {"cell": {"a": 3.26, "c": 11.46}, "sites": [["Cu", "2d", "1/3", "2/3", 0.2455], ["Sc", "1a", 0, 0, 0], ["In", "1b", 0, 0, 0.5], ["O", "2d", "1/3", "2/3", 0.0871], ["O", "2d", "1/3", "2/3", 0.4056]], "relaxed_in": "r²SCAN", "starting_structure": "a calculated one from the Open Quantum Materials Database"}, "ground_state": {"method": "r²SCAN", "program": "dft", "energy_above_hull_meV_per_atom": 19, "magnetic_order": "none"}, "notes_on_the_results": {"notes": ["The crystal is so anisotropic that its polycrystal's shear modulus, and what follows from that, is only a rough guide."]}, "run_times": {"this_property": ["r²SCAN relaxation in a fixed cell for the elastic constants, 4 runs (8 atoms, 225 k-points): from 9 s (3 steps) to 13 s (4 steps) on 16 vCPUs (AMD EPYC), summing to 46 s.", "r²SCAN relaxation in a fixed cell for the elastic constants (8 atoms, 225 k-points, 1 step): 13 s on 4 vCPUs (AMD EPYC).", "Together these used 13 vCPU-minutes."]}}